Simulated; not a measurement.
{"formula": "LiCu3TiS4", "space_group": "P-43m", "property": "the gap in a hybrid made for molecules, with unscreened exchange at long range", "method": {"name": "a long-range corrected hybrid, starting from the crystal as relaxed in r²SCAN", "program": "dft", "settings": {"hybrid": "CAM-B3LYP"}, "run_in": "CAM-B3LYP", "as_run": ["The DFT code calculated the crystal as relaxed in r²SCAN, with no atom moved, in CAM-B3LYP, which has 19% exact exchange at short range and 65% at long range, with parameters fitted to molecules."], "in_general": "CAM-B3LYP (Yanai et al., 2004) and LC-ωPBE (Vydrov and Scuseria, 2006) lack a crystal's screening. Spin–orbit coupling and zero-point motion are left out. Allowing for those, in our tests CAM-B3LYP's gaps were 1 to 3 eV too wide in semiconductors and main-group oxides, and LC-ωPBE's 4 to 5, reaching 5 and 7 with partly filled d shells. CAM-B3LYP was within about 1 eV in alkali halides and alkaline-earth fluorides. The DFT code gives the levels and the moments. Our own scripts find the band edges, taking levels between the k-mesh's points from a like hybrid of shorter range."}, "notes": ["The DFT code calculated the crystal as relaxed in r²SCAN, with no atom moved, in CAM-B3LYP, which has 19% exact exchange at short range and 65% at long range, with parameters fitted to molecules."], "structure": {"cell": {"a": 5.475}, "sites": [["Li", "1a", 0, 0, 0], ["Cu", "3c", 0, 0.5, 0.5], ["Ti", "1b", 0.5, 0.5, 0.5], ["S", "4e", 0.2603, 0.2603, 0.2603]], "relaxed_in": "r²SCAN", "starting_structure": "a calculated one, made by putting other elements into a structure from the Materials Project or the Crystallography Open Database and relaxing it with the learned potential PET-OMat"}, "values": {"band_gap_by_CAM-B3LYP_in_eV": 5.36}, "notes_on_the_results": {"notes": ["Band gap (CAM-B3LYP): 5.36 eV, indirect, from R to X. The least direct gap is 5.83 eV, at a point near k = (0.5, 0.5, 0.29). r²SCAN's own gap is 1.72 eV, and its least direct gap is 2.12 eV. Here k is in the reciprocal axes of the conventional cell."]}, "run_times": {"this_calculation": ["CAM-B3LYP single point (9 atoms, 54 k-points): 12 s on 16 vCPUs (AMD EPYC).", "The DFT code, double-range-separated hybrid single point with band energies (9 atoms, 54 k-points, bands at 5 k-points): 64 s on 16 vCPUs (AMD EPYC).", "Together these used 20 vCPU-minutes."]}}